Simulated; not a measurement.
{"material": "amorphous Si₇₆Al₂₄ oxynitride with 5% N", "nominal_atomic_percent": {"Al": 8.47, "N": 3.24, "O": 61.48, "Si": 26.82}, "how_its_cells_were_made": "The learned potential PET-MAD-S 1.6 cooled 6 melts of about 102 atoms (starting temperature 4200 to 4500 K) at 93 to 99 K/ps, with its pressure corrected to DFT's, to 45% of their starting temperature, and then to 300 K in a few ps. VASP, in r²SCAN+rVV10 without spin, then relaxed each glass's atoms and volume at 0 K. Springs kept the hot anions from pairing. So fast a quench leaves more disorder than a real glass has, and the composition may really crystallise or unmix.", "cell": "Number 6 of 6. One cell's values scatter about the glass's.", "atoms_in_the_cell": {"Al": 9, "N": 3, "O": 63, "Si": 27}, "structure": {"method": "A learned potential's quench, last relaxed in r²SCAN+rVV10 by our DFT code.", "cubic_cell_side_angstrom": 11.318, "positions_angstrom": {"Al": [[2.55, 4.34, 1.02], [5.14, 3.58, 3.02], [0.69, 7.92, 6.56], [3.78, 0.94, 0.98], [6.46, 10.66, 2.33], [0.12, 6.73, 1.4], [4.48, 6.03, 7.31], [3.22, 9.83, 6.57], [3.77, 5.91, 2.71]], "N": [[4.46, 10.28, 7.94], [6.42, 9.51, 6.31], [0.87, 6.31, 5.73]], "O": [[10.15, 5.12, 10.17], [7.72, 6.13, 10.23], [10.84, 0.81, 1.37], [3.37, 5.96, 0.87], [9.83, 10.26, 9.1], [6.02, 7.74, 4.23], [2.69, 6.84, 3.62], [5.27, 5.69, 5.84], [8.87, 1.29, 9.62], [6.22, 1.11, 6.14], [5.11, 9.85, 10.38], [1.04, 10.49, 3.08], [0.42, 3.98, 4.51], [0.09, 6.75, 3.1], [1.42, 7.75, 0.86], [1.33, 4.66, 9.6], [4.77, 10.85, 1.4], [2.16, 0.55, 1.2], [7.96, 5.92, 7.49], [8.85, 2.67, 0.39], [7.37, 3.43, 9.36], [10.13, 1.9, 4.77], [2.5, 10.17, 9.75], [0.79, 3.95, 7.12], [9.42, 7.64, 9.46], [11.29, 2.87, 11.13], [5.43, 3.2, 7.41], [2.86, 2.91, 0.08], [10.39, 3.16, 2.39], [4.85, 2.02, 1.86], [6.7, 3.51, 2.12], [6.61, 9.26, 1.26], [4.53, 7.73, 7.46], [1.03, 1.74, 3.3], [2.86, 7.57, 9.98], [7.3, 0.82, 2.16], [6.59, 1.79, 11.18], [4.79, 3.45, 9.89], [6.0, 10.35, 3.91], [1.04, 8.6, 4.88], [3.93, 0.9, 10.27], [2.04, 10.83, 5.75], [3.99, 9.13, 5.19], [7.6, 3.5, 6.17], [5.39, 5.5, 3.26], [8.37, 11.27, 5.35], [2.03, 8.67, 7.55], [2.58, 2.65, 8.66], [3.4, 4.16, 2.55], [10.57, 8.46, 7.26], [3.1, 5.13, 7.75], [0.45, 8.55, 9.61], [10.84, 10.71, 5.16], [5.77, 5.51, 8.64], [0.85, 5.06, 0.77], [9.86, 4.86, 6.11], [7.63, 11.14, 7.9], [6.69, 8.08, 8.66], [7.66, 5.74, 4.83], [5.35, 3.07, 4.67], [4.06, 8.33, 0.93], [9.87, 6.87, 0.67], [9.97, 0.84, 7.22]], "Si": [[5.56, 9.16, 4.86], [10.36, 8.77, 8.82], [1.21, 7.01, 4.2], [0.99, 10.28, 4.69], [1.97, 4.12, 8.19], [8.26, 4.99, 6.15], [10.31, 2.32, 1.0], [5.91, 3.83, 8.81], [1.98, 8.72, 9.22], [9.29, 6.46, 10.56], [6.15, 2.72, 6.0], [0.93, 0.53, 2.19], [4.03, 10.67, 9.49], [0.18, 4.41, 10.69], [3.49, 2.5, 9.97], [6.11, 6.18, 4.58], [5.17, 9.46, 0.62], [7.15, 6.53, 8.75], [5.6, 8.92, 7.7], [0.14, 4.8, 5.88], [6.52, 2.05, 1.5], [7.92, 2.3, 10.42], [11.12, 2.7, 3.77], [7.1, 11.08, 6.35], [9.1, 0.22, 8.44], [2.86, 7.44, 0.3], [9.83, 0.55, 5.62]]}}, "density": {"method": "The volume that VASP's r²SCAN+rVV10 gave after the learned potential's quench.", "known_error": "It was 4% from the measured density (root mean square) in 45 oxide glasses and dense films.", "g_per_cm3": 2.35}, "thermal_conductivity": {"method": "Calculated by the harmonic theory of Allen and Feldman, in r²SCAN+rVV10 without spin, by our plane-wave PAW DFT code. That relaxed the cell's atoms again at its volume, to 0.003 eV/Å, and found its force constants by perturbation theory, at 500 eV and Γ. They were interpolated to 4×4×4 wavevectors, with the long-ranged forces of the Born charges. A mode's diffusivity sums its couplings to the others by the heat flux, and we gave that sum's delta function a Gaussian's standard deviation of 1.5 meV, which is four spacings of the lower half of the modes. The modes have Bose–Einstein statistics, and the structure is frozen at every temperature. Anharmonicity, the long free paths of sound waves, any electrons' heat and a film's interfaces are left out.", "known_error": "It usually reads low, and it failed its check on films. For about 55 bulk oxide glasses at room temperature, it gave a median 0.8 of the measured value, and 0.65 to 1.1 for eight in ten. About a quarter of those were measured as diffusivities, which we multiplied by our own heat capacities. For 19 oxide and nitride films the median was 0.8 too, but that range was 0.5 to 1.6, and it predicted the changes between one laboratory's films no better than assuming none. In–Zn and In–Ga–Zn oxides read 0.45 to 0.75, and no oxide of Hf or Zr could be checked. Other temperatures are nearly unchecked, and the cold values can be much lower still, as Si₃N₄'s was at 100 K.", "at_300_k_w_per_m_k": 0.91, "along_x_y_and_z_at_300_k_w_per_m_k": [0.779, 0.973, 0.979], "by_temperature_w_per_m_k": {"100 K": 0.432, "150 K": 0.611, "200 K": 0.741, "250 K": 0.837, "300 K": 0.91, "400 K": 1.01, "500 K": 1.08, "600 K": 1.12}}, "dielectric_response": {"method": "Perturbation theory in r²SCAN+rVV10 by our DFT code, on a shifted 2×2×2 mesh, with the ions' part from the harmonic modes at Γ. One soft mode can dominate that part in a cell.", "known_error": "These weren't themselves checked against measurements. In 356 oxide cells both constants were a median 2% above those of a method in VASP, whose static constant erred by about 25% against measured oxides. That one was 1.6 to 1.8 times too high for five of nine films with much La or Zr, and only 0.4 to 0.6 of the four highest measured constants, those of Nb₂O₅, SrTa₂O₆, LaLuO₃ and a bismuth borate.", "electronic_dielectric_constant": 2.28, "static_dielectric_constant": 4.6, "mean_born_charges_e": {"Al": 2.62, "N": -1.92, "O": -1.64, "Si": 3.16}}, "run_times": ["r²SCAN+rVV10 relaxation, perturbation theory with a field and Allen–Feldman sums in our DFT code (102 atoms): 398 s on 16 vCPUs (AMD EPYC)."]}